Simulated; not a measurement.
{"formula": "LiSr2(CN2)I3", "space_group": "Fd-3m", "property": "refractive index and optical absorption", "method": {"name": "r²SCAN with spin–orbit coupling, by independent particles, with the shift that would give HSE06's gap without the coupling, and without excitons, local fields or phonons", "program": "dft", "known_error": "In our tests it missed 15 measured gaps of compounds of Tl, Pb or Bi by 0.4 eV on average, mostly too low, and eight refractive indices were 4% too high."}, "notes": ["Each transition is smeared by 0.1 eV, which limits how well an onset is placed.", "The onsets rest on HSE06's gap, which is too narrow in such halides, and leave out excitons, which lower a real edge and so take back part of that error. In our tests on five, that gap lay from 1.5 eV under the measured edge of absorption to 0.3 above it.", "The remaining notes are on the crystal's structure and ground state.", "The gap in r²SCAN is typically 20 to 30% too narrow, by our tests.", "With spin–orbit coupling a gap in r²SCAN is usually too narrow, so it needn't be nearer the real one than the gap without."], "caution": "The crystal's structure or ground state is in some doubt; see the notes after the results.", "values": {"refractive_index_at_long_wavelengths": 1.99, "electronic_permittivity": 3.97, "refractive_index_at_589_nm": 2.05, "abbe_number": 27, "onset_of_direct_absorption_at_1_per_μm_eV": 5.24, "onset_above_band_gap_eV": 0.22, "onset_of_direct_absorption_at_10_per_μm_eV": 5.63, "direct_absorption_at_589_nm_per_μm": 0, "efficiency_of_an_ideal_solar_cell_0.5_μm_thick_by_direct_absorption_percent": 0.0}, "structure": {"origin_choice": 2, "cell": {"a": 15.328}, "sites": [["Li", "16c", 0, 0, 0], ["Sr", "32e", 0.283, 0.283, 0.283], ["C", "16d", 0.5, 0.5, 0.5], ["N", "32e", 0.4536, 0.4536, 0.4536], ["I", "48f", 0.3235, 0.125, 0.125]], "relaxed_in": "r²SCAN", "starting_structure": "a measured one from the Crystallography Open Database"}, "ground_state": {"method": "r²SCAN", "program": "dft", "energy_above_hull_meV_per_atom": 0, "magnetic_order": "none"}, "notes_on_the_results": {"notes": ["Every transition is moved up by 0.54 eV, which without the coupling would make the least direct gap 5.30 eV, as in HSE06. The coupling narrows r²SCAN's least direct gap by 0.28 eV, to 4.48 eV, which the shift makes 5.02 eV. The band gap is taken as 5.02 eV too, since the change in r²SCAN's would leave the one in HSE06 at 5.05 eV, above that direct gap.", "Up to 12 eV, the mean ε₂, smoothed by 0.1 eV, has a peak of 9.0 at 6.8 eV.", "Without the coupling, by the same functional and shift, absorption would reach 1 per μm at 5.39 eV, which is 0.12 eV above its band gap of 5.27 eV; the index at 589 nm would be 2.04; the Abbe number would be 27.0; a film's efficiency would be 0.0%.", "The remaining notes are on the crystal's structure and ground state.", "The ground state's band edges weren't searched for again with spin–orbit coupling, so its gap with that may be too wide."]}, "run_times": {"this_property": ["r²SCAN single point (36 atoms, 16 k-points): 17 s on 4 vCPUs (AMD EPYC).", "HSE06 single point with band energies (36 atoms, 2×2×2 k-mesh, bands at 1 k-point): 27 s on 16 vCPUs (AMD EPYC).", "r²SCAN+SOC single point with band energies (36 atoms, 16 k-points, with a search for the band edges over many further k-points): 32 s on 16 vCPUs (AMD EPYC).", "r²SCAN+SOC single point with independent-particle optics (36 atoms, 3×3×3 k-mesh, 12×12×12 k-mesh for the optics, 758 bands): 22 min on 16 vCPUs (AMD EPYC).", "r²SCAN single point with independent-particle optics (36 atoms, 3×3×3 k-mesh, 12×12×12 k-mesh for the optics, 379 bands): 2.4 min on 16 vCPUs (AMD EPYC).", "r²SCAN single point with independent-particle optics (36 atoms, 3×3×3 k-mesh, 379 bands, k·p interpolation between the k-points): 2.1 min on 4 vCPUs (AMD EPYC).", "Together these used 6.9 vCPU-hours."]}}